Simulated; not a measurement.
{"formula": "BaMgMnF7", "space_group": "P2_1/c", "property": "electric field gradients and quadrupole couplings", "method": {"name": "r²SCAN+U (U = 1.7 eV on Mn)", "program": "dft", "known_error": "In our tests on 74 crystals, none a known magnet or with a U, 83 quadrupole couplings lay typically 10% from the measured ones, but small ones can be far off, and in four salts with nearly degenerate d orbitals Fe's Mössbauer splittings were mostly 1.6 to 3 times too large."}, "notes": ["The gradients are for atoms at rest. Vzz is the tensor's principal value of largest size. A coupling is the size of eQVzz/h, for the isotope's tabulated quadrupole moment Q (Stone, IAEA, INDC(NDS)-0833, 2021). A site's number counts its element's sites in the structure's order.", "The gradients are those of the magnetic state, whose order, uneven filling of the orbitals or slight distortion can give a site a gradient or an asymmetry that the structure's symmetry forbids. Where it makes a site's atoms differ, the largest is given. An NQR line leaves out the hyperfine field of that order, which would split it.", "The remaining notes are on the crystal's structure and ground state.", "In our tests on five chlorides and bromides, the gap in r²SCAN with a U was up to 1.5 eV too narrow. We have tested no fluoride, whose gap may be several eV too narrow.", "r²SCAN+U can choose the wrong magnetic order, or give one to a crystal that really has none."], "caution": "Some of these results are doubtful; see the notes after them.", "structure": {"cell": {"a": 5.669, "b": 9.817, "c": 9.404, "beta": 93.68}, "sites": [["Ba", "4e", 0.2283, 0.1846, 0.4988], ["Mg", "4e", 0.1938, 0.6014, 0.3106], ["Mn", "4e", 0.3082, 0.611, 0.6888], ["F", "4e", 0.0239, 0.7225, 0.7576], ["F", "4e", 0.1192, 0.5404, 0.1224], ["F", "4e", 0.1265, 0.0459, 0.1326], ["F", "4e", 0.2426, 0.6861, 0.509], ["F", "4e", 0.3698, 0.0583, 0.8753], ["F", "4e", 0.3842, 0.5431, 0.8642], ["F", "4e", 0.469, 0.7182, 0.2537]], "relaxed_in": "r²SCAN+U (U = 1.7 eV on Mn)", "starting_structure": "a calculated one from the Materials Project"}, "values": {"sites": {"Ba": {"Vzz_1e21_V_per_m2": -7.05, "asymmetry": 0.67, "isotope": "137Ba", "quadrupole_coupling_size_MHz": 40.2, "highest_NQR_line_MHz": 21.6}, "Mg": {"Vzz_1e21_V_per_m2": 0.95, "asymmetry": 0.62, "isotope": "25Mg", "quadrupole_coupling_size_MHz": 4.55, "highest_NQR_line_MHz": 1.28}, "Mn": {"Vzz_1e21_V_per_m2": 8.19, "asymmetry": 0.74, "Vzz_axis": "towards a neighbouring F", "isotope": "55Mn", "quadrupole_coupling_size_MHz": 65.3, "highest_NQR_line_MHz": 18.1}, "F1": {"Vzz_1e21_V_per_m2": 3.65, "asymmetry": 0.48}, "F2": {"Vzz_1e21_V_per_m2": -2.29, "asymmetry": 0.59}, "F3": {"Vzz_1e21_V_per_m2": 8.93, "asymmetry": 0.47}, "F4": {"Vzz_1e21_V_per_m2": 9.9, "asymmetry": 0.06}, "F5": {"Vzz_1e21_V_per_m2": 5.37, "asymmetry": 0.91}, "F6": {"Vzz_1e21_V_per_m2": 11.7, "asymmetry": 0.2}, "F7": {"Vzz_1e21_V_per_m2": 5.91, "asymmetry": 0.48}}}, "ground_state": {"method": "r²SCAN+U", "program": "dft", "energy_above_hull_meV_per_atom": 15, "magnetic_order": "ferromagnetic", "kind_of_order_is_decided_in_this_method": false}, "notes_on_the_results": {"notes": ["By Löwdin's projections, Mn's d orbitals hold 4.86 electrons, and dxy + dx²−y² − (dxz + dyz)/2 − dz² is +0.50, with z along the axis of Vzz. These counts move charge from anions to cations, so they compare only between sites with like neighbours, and to about 0.03 electron. A positive imbalance makes Vzz more positive, but uneven p orbitals, which aren't counted, often outweigh it.", "Where the asymmetry is near 1, Vzz's sign and axis say little.", "The remaining notes are on the crystal's structure and ground state.", "The magnetic order is undecided, since the lowest states are too close to rank with confidence.", "The gap depends on the order: in r²SCAN+U and on the same k-points, another state, with opposed spins and no net moment, has a gap that is 0.08 eV wider.", "The electrons with a U may settle in several states, and this is the lowest that a search found in this cell."]}, "run_times": {"this_property": ["r²SCAN+U single point with electric field gradients (40 atoms, 84 k-points, spin-polarised): 83 s on 16 vCPUs (AMD EPYC).", "r²SCAN+U single point (40 atoms, 84 k-points, spin-polarised): 86 s on 16 vCPUs (AMD EPYC).", "Together these used 45 vCPU-minutes."]}}